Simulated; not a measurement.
{"formula": "Sr2ZnBi2", "space_group": "Pbcm", "property": "orbital make-up of the electronic states", "method": {"name": "r²SCAN+rVV10, with Löwdin's projections of the states", "program": "our DFT code", "known_error": "In our tests on 61 crystals, our DFT code and VASP agreed within 0.05 eV on a centre and 1 point on a share nine times in ten, but another choice of orbitals often changes a share by 10 to 60% of itself, and typically moves a centre by 0.1 eV, or by 0.3 for an early metal's d and 0.7 for a metal's p."}, "notes": ["Our DFT code projects the states on free atoms' orbitals, made orthogonal by Löwdin's method, and our own script averages over energy, so counts and shares are approximate.", "A shell's centre is the mean energy of the middle 80% of its filled states, over all its element's atoms, and its marks are the means around their 10% and 90% points. Its count includes its share of the bonds, so a formally empty shell has one too.", "In our tests against measurement (in arXiv:1505.05245 and arXiv:2007.11150), r²SCAN put the d states of Zn and Cd 1.6 to 3.2 eV too high.", "Energies are from the valence-band top, and states are counted down to −17 eV. A shell may have gaps between its marks, so its centre is a mean and needn't be a level. Weight in a distant band can pull a mark far out, and the centre too.", "The shares of the highest filled and the lowest empty state are means over any states that are degenerate with them. Those within 0.3 eV can differ, since a flatter band nearby can outweigh that state.", "The rest of the states lies in shells that aren't named, such as most elements' outer s, or in no orbital, as between the atoms. Most metals' empty p shells aren't projected on, so their neighbours' counts and shares take in part of that weight.", "The empty d shell of Sr is projected on for the shares, and not for the counts.", "The d shell of Sr is wide enough to take in part of the neighbours' states, so its weight in the filled states can be too high.", "These states are calculated without spin–orbit coupling, which would split Bi 6p, and could mix or swap the make-up of the band edges.", "The remaining notes are on the crystal's structure and ground state.", "The ground state's two gaps alone don't show whether spin–orbit coupling has inverted the bands.", "Without spin–orbit coupling, the gap in r²SCAN+rVV10 of a compound of Pb, Bi or Po can be far wider than the real one, as it is in PbTe and Bi₂Te₃.", "With spin–orbit coupling a gap in r²SCAN+rVV10 is usually too narrow, unless the bands are inverted, so it needn't be nearer the real one than the gap without."], "values": {"filled_shells": {"Zn 3d": {"electrons_per_atom": 10.0, "centre_eV": -7.86, "lower_mark_eV": -7.9, "upper_mark_eV": -7.8}, "Bi 6s": {"electrons_per_atom": 1.8, "centre_eV": -10.87, "lower_mark_eV": -11.3, "upper_mark_eV": -8.7}, "Bi 6p": {"electrons_per_atom": 4.7, "centre_eV": -2.06, "lower_mark_eV": -4.2, "upper_mark_eV": -1.0}}, "shares_within_0.3_eV_of_the_valence_band_top_percent": {"Bi 6p": 87, "Sr 4d": 8, "Zn 3d": 1, "the rest": 4}, "shares_within_0.3_eV_of_the_conduction_band_bottom_percent": {"Sr 4d": 62, "Bi 6p": 9, "Bi 6s": 1, "the rest": 27}, "shares_of_the_highest_filled_state_percent": {"Bi 6p": 94, "Sr 4d": 2, "Zn 3d": 1, "the rest": 3}, "shares_of_the_lowest_empty_state_percent": {"Sr 4d": 67, "Bi 6p": 5, "the rest": 28}}, "structure": {"cell": {"a": 9.45, "b": 8.188, "c": 8.634}, "sites": [["Sr", "4c", 0.1065, 0.25, 0], ["Sr", "4c", 0.6372, 0.25, 0], ["Zn", "4d", 0.3812, 0.0804, 0.25], ["Bi", "4d", 0.1304, 0.9282, 0.25], ["Bi", "4d", 0.3673, 0.4132, 0.25]], "relaxed_in": "r²SCAN+rVV10", "starting_structure": "a calculated one from the Alexandria database"}, "ground_state": {"method": "r²SCAN+rVV10", "program": "our DFT code", "energy_above_hull_meV_per_atom": 0, "magnetic_order": "none"}, "run_times": {"this_property": ["Our DFT code, r²SCAN+rVV10 single point with density of states, 2 runs (20 atoms, 48 k-points, 294-point k-mesh for the density of states): 61 to 72 s each on 16 vCPUs (AMD EPYC).", "Of these, the runs added for the analysis of the shells (methods run: r²SCAN+rVV10) used 19 vCPU-minutes.", "Of these, the runs added for the analysis of the band edges (methods run: r²SCAN+rVV10) used 16 vCPU-minutes.", "A calculation may also rest on runs that weren't added for it."]}}